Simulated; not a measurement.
{"formula": "Ba2CoO4", "space_group": "P2_1/c", "property": "refractive index and optical absorption", "method": {"name": "r²SCAN+U by independent particles, moved to HSE06's gap, without excitons, local fields, phonons or spin–orbit coupling", "program": "dft", "known_error": "We have no test on magnets, and in our tests on 54 other crystals with direct gaps over 1.2 eV, it missed the refractive index measured below the gap by 3% on average."}, "notes": ["In a magnet one shift for all transitions is crude, and those within an ion's own shell, which colour many such crystals, are missing.", "The onsets share the error of HSE06's gap. In our tests on 44 magnetic insulators of 3d metals, HSE06 missed the measured gap, mostly an edge of absorption, by 0.7 eV on average, and was usually too wide.", "The remaining notes are on the crystal's structure and ground state.", "In our tests on oxides, the gap in r²SCAN with a U missed measured ones by 0.5 eV on average, and was about as often too wide as too narrow.", "r²SCAN+U can choose the wrong magnetic order, or give one to a crystal that really has none."], "values": {"refractive_index_at_long_wavelengths": 2.03, "electronic_permittivity": 4.13, "refractive_index_at_589_nm": 2.13, "refractive_index_at_589_nm_by_polarisation": {"at 9° from c": 2.08, "nearly perpendicular to the bc plane": 2.14, "along b": 2.16}, "birefringence_at_long_wavelengths": 0.066, "birefringence_at_589_nm": 0.075, "abbe_number": 12, "onset_of_direct_absorption_at_1_per_μm_eV": 3.18, "onset_above_band_gap_eV": 0.1, "onset_of_direct_absorption_at_10_per_μm_eV": 3.39, "direct_absorption_at_589_nm_per_μm": 0, "efficiency_of_an_ideal_solar_cell_0.5_μm_thick_by_direct_absorption_percent": 2.9}, "structure": {"cell": {"a": 5.993, "b": 7.627, "c": 11.764, "beta": 117.89}, "sites": [["Ba", "4e", 0.0395, 0.0039, 0.3085], ["Ba", "4e", 0.3195, 0.1518, 0.0802], ["Co", "4e", 0.3369, 0.7233, 0.0813], ["O", "4e", 0.1382, 0.6729, 0.6379], ["O", "4e", 0.2348, 0.683, 0.4233], ["O", "4e", 0.2964, 0.0076, 0.5754], ["O", "4e", 0.3397, 0.2198, 0.821]], "relaxed_in": "r²SCAN+U (U = 2.3 eV on Co)", "starting_structure": "a calculated one from the Materials Project"}, "ground_state": {"method": "r²SCAN+U", "program": "dft", "energy_above_hull_meV_per_atom": 0, "magnetic_order": "antiferromagnetic"}, "notes_on_the_results": {"notes": ["Every transition is moved up by 1.28 eV, which makes the least direct gap 3.09 eV, as in HSE06. That is also its band gap, to within 0.02 eV.", "The transition across r²SCAN+U's least direct gap is forbidden or nearly so: its Kane energy 2|p|²/m is under 0.01 eV. No transition at that point up to 3.0 eV higher has a mean Kane energy of 1 eV.", "Some polarisation reaches 1 per μm at 3.17 eV, and at 3.25 eV all of them do, a spread of 0.09 eV. The first polarisation lies along a and the last nearly perpendicular to the ab plane, 81° apart.", "Up to 10 eV, the mean ε₂, smoothed, has peaks of 3.5 at 3.9 eV, 3.3 at 4.5 eV, 2.2 at 5.8 eV and 4.1 at 6.9 eV.", "Sunlight (AM1.5G) offers 1.4 mA/cm² above the band gap of 3.08 eV, of which a film 500 nm thick on a mirror, with no reflection at its front, absorbs 1.2. With only the radiative loss of a perfect absorber with that gap, a film's efficiency would be 2.9%."]}, "run_times": {"this_property": ["HSE06 single point with band energies (56 atoms, 9 k-points, bands at 2 k-points, spin-polarised): 2.1 min on 32 vCPUs (AMD EPYC).", "r²SCAN+U single point with independent-particle optics (56 atoms, 48 k-points, 310 empty bands, spin-polarised): 97 min on 32 vCPUs (AMD EPYC).", "r²SCAN+U single point with independent-particle optics (56 atoms, 48 k-points, 1 k-point for the optics, 204 empty bands, spin-polarised): 2.7 min on 16 vCPUs (AMD EPYC).", "Together these used 54 vCPU-hours."]}}